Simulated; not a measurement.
{"formula": "Y3NS3", "space_group": "P2_1/c", "property": "spin–orbit splittings at the band edges", "method": {"name": "r²SCAN with spin–orbit coupling", "program": "dft", "known_error": "In our tests on 11 semiconductors with no atom heavier than tellurium, r²SCAN's split-off energies were typically 5% under the measured ones (in Carrier and Wei, arXiv:cond-mat/0403409), while its gaps are usually too narrow, and its spin splittings have had only one test against measurement (Sakano et al., arXiv:1205.3005)."}, "notes": ["The bands, and so the gap, were made self-consistent with spin–orbit coupling, with no atom moved.", "The crystal has an inversion, which with time reversal keeps every level twofold, so no band's spins are split.", "Coordinates of k are in the reciprocal axes of the conventional cell.", "The remaining notes are on the crystal's structure and ground state.", "The gap in r²SCAN is typically 20 to 30% too narrow, by our tests."], "caution": "The crystal's structure or ground state is in some doubt; see the notes after the results.", "values": {"r²SCAN_gap_without_the_coupling_eV": 2.61, "r²SCAN_gap_with_the_coupling_eV": 2.6, "valence_top_at": "Γ", "conduction_bottom_at": "near k = (0.35, 0.01, 0.05)", "valence_spin_splitting_meV": 0, "valence_spin_splitting_coefficient_α_eV_Å": 0, "conduction_spin_splitting_meV": 0, "conduction_spin_splitting_coefficient_α_eV_Å": 0}, "structure": {"cell": {"a": 7.379, "b": 11.22, "c": 7.841, "beta": 106.14}, "sites": [["Y", "4e", 0.1247, 0.0404, 0.3558], ["Y", "4e", 0.2673, 0.7205, 0.1403], ["Y", "4e", 0.3295, 0.0971, 0.8164], ["N", "4e", 0.1773, 0.5354, 0.128], ["S", "4e", 0.0022, 0.7267, 0.8048], ["S", "4e", 0.296, 0.5278, 0.5964], ["S", "4e", 0.4536, 0.1996, 0.5359]], "relaxed_in": "r²SCAN", "starting_structure": "a guess, made by putting other elements into another crystal's structure, and relaxing or resizing it with learned potentials"}, "ground_state": {"method": "r²SCAN", "program": "dft", "energy_above_hull_meV_per_atom": 42, "magnetic_order": "none"}, "notes_on_the_results": {"notes": ["Without the coupling, neither edge is a threefold level that lies clear of the other bands, so no split-off energy is given.", "The remaining notes are on the crystal's structure and ground state.", "Another structure of this formula, one built by analogy with a form of Dy₃NS₃, in space group Pnma, lies 34 meV per atom below the crystal."]}, "run_times": {"this_property": ["r²SCAN+SOC single point with band energies (28 atoms, 20 k-points, with a search for the band edges over many further k-points): 50 s on 16 vCPUs (AMD EPYC)."]}}